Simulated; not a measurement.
{"series": "H replaced by Br (1/3 for each (1×1) cell), on H-ended (111) faces of the class: group IV", "what_changes": "the material, and with it the slab's cell and thickness", "about": "These values are gathered from the members' own records, and the series may have further members that aren't given here. A pair of members is compared in the methods that have both. The methods disagree on it if two put it in opposite orders, each by more than any stated margin, and it's otherwise too close to tell if one is within that margin. Signs are counted likewise. A percentage is null where the mean size is within the margin. Agreement between methods doesn't show that they're right.", "quantities": [{"quantity": "the mean energy of H(surface) + HBr(g) → Br(surface) + H₂(g), in eV", "methods_and_checks": ["r²SCAN+rVV10, on the lowest structures that a search on learned potentials and DFT's relaxations found. A mean or a change counts from the starting surface. RPBE, rev-vdW-DF2 and HSE06 are single points on the r²SCAN+rVV10 structures and lattice, and of those only rev-vdW-DF2 has dispersion. The cell keeps the untreated lattice, so a modified layer can be strained. Energies have no zero-point, thermal or spin–orbit terms, and none is a barrier. Against measurements, r²SCAN+rVV10 overbound atoms on metals by a mean 12% of their bonds (28% for halogens), where RPBE erred by 5%, and its shifts of levels were off by 38%. Both missed our marks. No binding energy was checked on a semiconductor."], "members": [{"member": "Ge(111), with one H on each top Ge atom, at 2.4 per nm²", "note": "The added atoms lie on the surface, and break none of its back bonds.", "r²SCAN+rVV10": -0.92, "RPBE": -0.7, "rev-vdW-DF2": -0.95, "HSE06": -0.7}, {"member": "Si(111), with one H on each top Si atom, at 2.6 per nm²", "note": "The added atoms lie on the surface, and break none of its back bonds.", "r²SCAN+rVV10": -0.96, "RPBE": -0.68, "rev-vdW-DF2": -0.96, "HSE06": -0.72}], "agreement": {"margin": 0.03, "all methods": {"on_each_member's_sign": {"agree": 2, "disagree": 0}, "on_each_pair's_order": {"agree": 0, "disagree": 0, "too_close_to_tell": 1}}, "RPBE against r²SCAN+rVV10": {"on_each_member's_sign": {"agree": 2, "disagree": 0}, "on_each_pair's_order": {"agree": 0, "disagree": 0, "too_close_to_tell": 1}, "mean_difference": 0.25, "mean_absolute_difference_as_percent_of_the_mean_size": 26.6, "mean_absolute_difference_in_changes_between_members_as_percent_of_their_mean_size": 150.0}, "rev-vdW-DF2 against r²SCAN+rVV10": {"on_each_member's_sign": {"agree": 2, "disagree": 0}, "on_each_pair's_order": {"agree": 0, "disagree": 0, "too_close_to_tell": 1}, "mean_difference": -0.015, "mean_absolute_difference_as_percent_of_the_mean_size": 1.6, "mean_absolute_difference_in_changes_between_members_as_percent_of_their_mean_size": 75.0}, "HSE06 against r²SCAN+rVV10": {"on_each_member's_sign": {"agree": 2, "disagree": 0}, "on_each_pair's_order": {"agree": 0, "disagree": 0, "too_close_to_tell": 1}, "mean_difference": 0.23, "mean_absolute_difference_as_percent_of_the_mean_size": 24.5, "mean_absolute_difference_in_changes_between_members_as_percent_of_their_mean_size": 50.0}}}, {"quantity": "the rise of the vacuum level over the slab's inside, in eV", "methods_and_checks": ["r²SCAN+rVV10, on the lowest structures that a search on learned potentials and DFT's relaxations found. A mean or a change counts from the starting surface. RPBE, rev-vdW-DF2 and HSE06 are single points on the r²SCAN+rVV10 structures and lattice, and of those only rev-vdW-DF2 has dispersion. The cell keeps the untreated lattice, so a modified layer can be strained. Energies have no zero-point, thermal or spin–orbit terms, and none is a barrier. Against measurements, r²SCAN+rVV10 overbound atoms on metals by a mean 12% of their bonds (28% for halogens), where RPBE erred by 5%, and its shifts of levels were off by 38%. Both missed our marks. No binding energy was checked on a semiconductor."], "members": [{"member": "Ge(111), with one H on each top Ge atom, at 2.4 per nm²", "r²SCAN+rVV10": 0.77, "RPBE": 0.72, "rev-vdW-DF2": 0.71, "HSE06": 0.8}, {"member": "Si(111), with one H on each top Si atom, at 2.6 per nm²", "r²SCAN+rVV10": 0.51, "RPBE": 0.47, "rev-vdW-DF2": 0.47, "HSE06": 0.55}], "agreement": {"margin": 0.03, "all methods": {"on_each_member's_sign": {"agree": 2, "disagree": 0}, "on_each_pair's_order": {"agree": 1, "disagree": 0}}, "RPBE against r²SCAN+rVV10": {"on_each_member's_sign": {"agree": 2, "disagree": 0}, "on_each_pair's_order": {"agree": 1, "disagree": 0}, "mean_difference": -0.045, "mean_absolute_difference_as_percent_of_the_mean_size": 7.0, "mean_absolute_difference_in_changes_between_members_as_percent_of_their_mean_size": 3.8}, "rev-vdW-DF2 against r²SCAN+rVV10": {"on_each_member's_sign": {"agree": 2, "disagree": 0}, "on_each_pair's_order": {"agree": 1, "disagree": 0}, "mean_difference": -0.05, "mean_absolute_difference_as_percent_of_the_mean_size": 7.8, "mean_absolute_difference_in_changes_between_members_as_percent_of_their_mean_size": 7.7}, "HSE06 against r²SCAN+rVV10": {"on_each_member's_sign": {"agree": 2, "disagree": 0}, "on_each_pair's_order": {"agree": 1, "disagree": 0}, "mean_difference": 0.035, "mean_absolute_difference_as_percent_of_the_mean_size": 5.5, "mean_absolute_difference_in_changes_between_members_as_percent_of_their_mean_size": 3.8}}}]}